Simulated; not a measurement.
{"formula": "SbSe2", "space_group": "C2/m", "property": "surface energy and band edges", "of": {"face": "(0 0 1)", "terminations": ["Se, with Sb at 0.78 Å beneath it as cut", "Se, with Sb at 0.67 Å beneath it as cut"]}, "method": {"name": "r²SCAN+rVV10 on a slab, with HSE06 for the band edges that are marked so", "program": "dft", "known_error": "In our tests on ten faces, ionisation energies were on average 0.4 eV off in HSE06 and 0.8 in r²SCAN, and up to 1.1 and 1.7 too low (MgO), and seven faces' affinities 0.3 and 0.4 eV off on average, and up to 0.9 and 1.2; the surface energy is untested."}, "notes": ["Layers, chains or molecules can stay where the learned potential left them, with forces under the limit, so the outer atoms' moves are unsure.", "The cut breaks no bond between nearest neighbours.", "The slab's two sides differ, so its energy and stress are their means, and any pair of numbers is in the order of the terminations.", "The slab is bare and stoichiometric. A learned potential (PET-OMat) chose its cut and starting positions, from which r²SCAN+rVV10 relaxed it, with its middle held. A reconstruction may have been missed.", "The values leave out spin–orbit coupling.", "The remaining notes are on the crystal's structure and ground state.", "Without spin–orbit coupling, a narrow gap in r²SCAN+rVV10 of a compound of Sb, Te, Hg or Tl can be too wide as well as too narrow."], "caution": "Some of these results are doubtful; see the notes after them.", "values": {"mean_surface_energy_J_per_m2": 0.21, "cleavage_energy_meV_per_A2": 26.1, "ionisation_energy_eV": [4.94, 4.91], "electron_affinity_eV": [4.05, 4.02], "ionisation_energy_hse06_eV": [5.09, 5.05], "electron_affinity_hse06_eV": [3.9, 3.86], "mean_tensile_surface_stress_averaged_over_directions_N_per_m": 0.6, "outer_atoms_move_out_from_slab_middle_A": [{"Se": 0.08}, {"Se": 0.15}]}, "structure": {"cell": {"a": 16.319, "b": 4.06, "c": 12.188, "beta": 125.35}, "sites": [["Sb", "4i", 0.1191, 0, 0.4163], ["Sb", "4i", 0.1879, 0, 0.076], ["Se", "4i", 0.1635, 0, 0.8455], ["Se", "4i", 0.2913, 0, 0.6509], ["Se", "4i", 0.4119, 0, 0.4441], ["Se", "4i", 0.4672, 0, 0.0652]], "relaxed_in": "r²SCAN+rVV10", "starting_structure": "a calculated one from the Alexandria database", "slab": {"atoms": 36, "thickness_A": 29.8, "surface_cell": {"a": 4.06, "b": 8.41, "gamma": 104.0}}}, "ground_state": {"method": "r²SCAN+rVV10", "program": "dft", "energy_above_hull_meV_per_atom": 0, "magnetic_order": "none"}, "notes_on_the_results": {"notes": ["The final run, on a finer mesh than the relaxation's, leaves forces of up to 0.08 eV/Å, so the moves are rough.", "The remaining notes are on the crystal's structure and ground state.", "Learned potentials relaxed some other structures of this formula and put them higher, and DFT didn't calculate them, so one may still be lower."]}, "run_times": {"this_property": ["The learned potential PET-OMat, first guess at the structure, which DFT may not use (12 atoms): 7 s on 4 vCPUs (AMD EPYC).", "The learned potential PET-OMat, screening and relaxations of candidate slabs, 3 runs (at most 128 atoms): from 64 s (1 face) to 6.2 min (17 faces) on 16 vCPUs (AMD EPYC), summing to 8.7 min.", "r²SCAN+rVV10 single point, 7 runs (cell with vacuum): from 12 s (72 atoms, 1 k-point) to 60 s (108 atoms, 4 k-points) on 16 vCPUs, summing to 4.0 min.", "r²SCAN+rVV10 single point, 2 runs: 13 s (12 atoms, 32 k-points) and 28 s (24 atoms, 6 k-points, cell with vacuum) on 4 vCPUs.", "r²SCAN+rVV10 single point, 3 runs: from 9 s (12 atoms, 45 k-points) to 33 s (24 atoms, 15 k-points, cell with vacuum) on 4 vCPUs (AMD EPYC), summing to 51 s.", "r²SCAN+rVV10 single point (72 atoms, 4 k-points, cell with vacuum): 4 s on one H100 GPU.", "r²SCAN+rVV10 relaxation in a fixed cell (24 atoms, 8 k-points, cell with vacuum, 7 steps): 82 s on 4 vCPUs (Intel Xeon 6975P-C).", "r²SCAN+rVV10 relaxation in a fixed cell (72 atoms, 4 k-points, cell with vacuum, 7 steps): 6 s on one H100 GPU.", "r²SCAN+rVV10 relaxation in a fixed cell, 4 runs (cell with vacuum): from 34 s (36 atoms, 8 k-points, 5 steps) to 1.9 min (108 atoms, 4 k-points, 8 steps) on 16 vCPUs (AMD EPYC), summing to 4.4 min.", "r²SCAN+rVV10 single point with band energies, 3 runs (cell with vacuum): from 56 s (36 atoms, 15 k-points, bands at 35 k-points) to 4.1 min (108 atoms, 4 k-points, bands at 14 k-points) on 16 vCPUs (AMD EPYC), summing to 6.8 min.", "r²SCAN+rVV10 single point with band energies, 2 runs (12 atoms, bands at 1 k-point): 14 s (24 k-points) and 18 s (54 k-points) on 4 vCPUs (Intel Xeon).", "HSE06 single point with band energies (12 atoms, 54 k-points, bands at 8 k-points): 48 s on 16 vCPUs (AMD EPYC).", "HSE06 single point, 3 runs (cell with vacuum): from 38 s (24 atoms, 6 k-points) to 2.3 min (48 atoms, 4 k-points) on 16 vCPUs (AMD EPYC), summing to 3.9 min.", "Together these used 7.9 vCPU-hours and 10 s of an H100.", "These runs were for 3 cuts of its faces together."]}}